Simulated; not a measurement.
{"formula": "SrGe(PO4)2", "space_group": "C2/c", "property": "Seebeck coefficient against doping and temperature", "of": {"carriers": "electrons"}, "method": {"name": "Boltzmann equation at a constant relaxation time, on HSE06's bands with spin–orbit coupling, as our own script fitted them to its levels and r²SCAN's", "program": "The DFT code and BoltzTraP2 26.3.1", "known_error": "In our only tests with gaps over 1 eV in r²SCAN, on three oxides and TiCoSb, whose gaps reach 2.2 eV, it fell short of all 14 measured coefficients, typically by a third."}, "notes": ["BoltzTraP2 interpolated the bands from 178 k-points that symmetry leaves distinct, and misses further points near the edges by about 2 meV.", "Each mass is that of one parabolic band with as many electrons and the same conductivity or Seebeck coefficient.", "The values without an axis are for grains of all orientations side by side. In so low a symmetry the axes are the conductivity's principal ones, which are found anew at each doping and temperature.", "While one sign of carrier conducts, the coefficient depends on how the relaxation time changes with energy, and not on its length. The second set of values has scattering in proportion to the density of states, which in doped crystals missed measurements by more, nearly always falling short, and sometimes had the wrong sign.", "Doping only moves the Fermi level in the static crystal's bands, which is crude at 10²¹ per cm³. Phonon drag and polarons are left out, and whether the crystal can be so doped or so heated isn't calculated.", "The remaining notes are on the crystal's structure and ground state.", "The gap in r²SCAN is typically 20 to 30% too narrow, by our tests."], "structure": {"cell": {"a": 16.241, "b": 5.077, "c": 7.898, "beta": 115.28}, "sites": [["Sr", "4e", 0, 0.6979, 0.25], ["Ge", "4c", 0.25, 0.25, 0], ["P", "8f", 0.1473, 0.2411, 0.263], ["O", "8f", 0.0524, 0.2731, 0.1097], ["O", "8f", 0.1505, 0.0219, 0.8683], ["O", "8f", 0.1645, 0.4723, 0.404], ["O", "8f", 0.2252, 0.2345, 0.2043]], "relaxed_in": "r²SCAN", "starting_structure": "a measured one from the Crystallography Open Database"}, "values": {"net_doping_per_cm3": [1e+18, 1e+19, 1e+20, 1e+21], "seebeck_coefficient_microvolt_per_K": {"300 K": [-433, -241, -86, -46], "600 K": [-531, -335, -159, -81], "900 K": [-605, -408, -225, -110]}, "seebeck_coefficient_with_scattering_by_density_of_states_microvolt_per_K": {"300 K": [-380, -192, -50, 35], "600 K": [-468, -273, -95, 23], "900 K": [-523, -326, -138, -9]}, "seebeck_coefficient_by_axis_microvolt_per_K": {"best conducting": {"300 K": [-436, -244, -90, -65], "600 K": [-543, -348, -176, -110], "900 K": [-633, -437, -257, -141]}, "second": {"300 K": [-432, -239, -83, -11], "600 K": [-521, -325, -144, -21], "900 K": [-575, -378, -189, -36]}, "third": {"300 K": [-430, -237, -80, -6], "600 K": [-518, -322, -141, -15], "900 K": [-573, -375, -186, -31]}}, "conductivity_over_relaxation_time_1e18_per_ohm_m_s": {"300 K": [0.044, 0.44, 4.1, 24], "600 K": [0.04, 0.4, 3.7, 22], "900 K": [0.034, 0.34, 3.2, 21]}, "conductivity_over_relaxation_time_by_axis_1e18_per_ohm_m_s": {"best conducting": {"300 K": [0.06, 0.6, 5.7, 47], "600 K": [0.057, 0.57, 5.5, 46], "900 K": [0.053, 0.53, 5.1, 44]}, "second": {"300 K": [0.039, 0.39, 3.5, 14], "600 K": [0.034, 0.34, 3.1, 12], "900 K": [0.027, 0.26, 2.4, 10]}, "third": {"300 K": [0.034, 0.33, 3.0, 11], "600 K": [0.029, 0.29, 2.6, 9.4], "900 K": [0.022, 0.22, 2.0, 8.0]}}, "fermi_level_above_the_conduction_band_bottom_eV": {"300 K": [-0.06, 0.0, 0.11, 0.36], "600 K": [-0.19, -0.07, 0.09, 0.34], "900 K": [-0.35, -0.16, 0.04, 0.31]}, "conductivity_mass_in_electron_masses": {"300 K": [0.64, 0.64, 0.69, 1.2], "600 K": [0.7, 0.7, 0.76, 1.3], "900 K": [0.83, 0.83, 0.89, 1.4]}, "seebeck_mass_in_electron_masses": {"300 K": [0.63, 0.63, 0.65, 1.5], "600 K": [0.67, 0.67, 0.72, 1.4], "900 K": [0.79, 0.8, 0.86, 1.3]}, "highest_power_factor_over_relaxation_time_1e10_W_per_m_K2_s": {"300 K": 5.0, "600 K": 15, "900 K": 25}, "doping_at_that_power_factor_per_cm3": {"300 K": 1e+21, "600 K": 1e+21, "900 K": 1e+21}, "seebeck_coefficient_at_that_power_factor_microvolt_per_K": {"300 K": -46, "600 K": -81, "900 K": -110}, "with_a_coefficient_of_at_least_100_microvolt_per_K": {"highest_power_factor_over_relaxation_time_1e10_W_per_m_K2_s": {"300 K": 3.3, "600 K": 11}, "doping_at_that_power_factor_per_cm3": {"300 K": 4e+19, "600 K": 3e+20}, "seebeck_coefficient_at_that_power_factor_microvolt_per_K": {"300 K": -136, "600 K": -101}}, "gap_of_these_bands_eV": 6.5}, "ground_state": {"method": "r²SCAN", "program": "dft", "energy_above_hull_meV_per_atom": 0, "magnetic_order": "none"}, "notes_on_the_results": {"notes": ["The bands are r²SCAN's, corrected by a fit to HSE06's own levels at 37 k-points. Near the edges the fit misses a point that is left out of it by about 3 meV, on average.", "The bands have a gap of 6.50 eV, against a gap of 5.30 eV in r²SCAN with spin–orbit coupling.", "Within 0.3 eV of their bottom, the conduction bands have minima at Γ (one valley) and at the zone-boundary point k = (1, 0, 0) (one valley, 0.29 eV higher). Here k is in the reciprocal axes of the conventional cell. Valleys with a barrier of under 15 meV between them count as one.", "The highest power factor is sought among the dopings of 10¹⁷ to 10²¹ per cm³ that give the coefficient the carriers' own sign, and leave the Fermi level within 0.5 eV of the gap. At 300, 600 and 900 K it is still rising at one of those limits. At 300 and 600 K its coefficient is under 100 μV/K in size, so the carriers' own conduction of heat would leave a poor thermoelectric."]}, "run_times": {"this_property": ["r²SCAN+SOC single point with band energies, 5 runs (24 atoms, 36 k-points): from 18 s (bands at 7 k-points) to 44 s (bands at 66 k-points) on 16 vCPUs (AMD EPYC), summing to 3.0 min.", "Gaussian-process model of a hybrid's correction to the bands, 3 runs: 2 s each on 4 vCPUs (AMD EPYC), summing to 6 s.", "HSE06+SOC single point with band energies, 3 runs (24 atoms, 16 k-points, light settings): from 66 s (bands at 9 k-points) to 77 s (bands at 12 k-points) on 32 vCPUs (AMD EPYC), summing to 3.6 min.", "BoltzTraP2, band interpolation and Boltzmann transport (24 atoms, 14 bands, 178 irreducible k-points): 6 s on 4 vCPUs (AMD EPYC).", "BoltzTraP2, band interpolation and search for valleys (24 atoms, 14 bands, 178 irreducible k-points): 3 s on 4 vCPUs (AMD EPYC).", "Together these used 2.7 vCPU-hours."]}}